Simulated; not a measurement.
{"formula": "RhPt7", "space_group": "Fm-3m", "property": "orbital make-up of the electronic states", "method": {"name": "r²SCAN, with Löwdin's projections of the states", "program": "our DFT code", "known_error": "In our tests on 61 crystals, our DFT code and VASP agreed within 0.05 eV on a centre and 1 point on a share nine times in ten, but another choice of orbitals often changes a share by 10 to 60% of itself, and typically moves a centre by 0.1 eV, or by 0.3 for an early metal's d and 0.7 for a metal's p."}, "notes": ["Our DFT code projects the states on free atoms' orbitals, made orthogonal by Löwdin's method, and our own script averages over energy, so counts and shares are approximate.", "A shell's centre is the mean energy of the middle 80% of its filled states, over all its element's atoms, and its marks are the means around their 10% and 90% points. Its count includes its share of the bonds, so a formally empty shell has one too.", "Energies are from the Fermi level, and states are counted down to −12 eV. A shell may have gaps between its marks, so its centre is a mean and needn't be a level. Weight in a distant band can pull a mark far out, and the centre too.", "Densities of states are of both spins, and are converged to about 5%, except beside narrow peaks and in dips. Those at the Fermi level are averaged over about 0.1 eV, so beside a steep edge they take in its tail.", "The rest of the states lies in shells that aren't named, such as most elements' outer s, or in no orbital, as between the atoms. Most metals' empty p shells aren't projected on, so their neighbours' counts and shares take in part of that weight.", "These states are calculated without spin–orbit coupling, which would split Pt 5d."], "caution": "The crystal's structure or ground state is in some doubt; see the notes after the results.", "structure": {"cell": {"a": 7.855}, "sites": [["Rh", "4a", 0, 0, 0], ["Pt", "4b", 0.5, 0.5, 0.5], ["Pt", "24d", 0, 0.25, 0.25]], "relaxed_in": "r²SCAN", "starting_structure": "a calculated one from the Open Quantum Materials Database"}, "values": {"filled_shells": {"Rh 4d": {"electrons_per_atom": 8.2, "centre_eV": -2.54, "lower_mark_eV": -5.6, "upper_mark_eV": -0.4}, "Pt 5d": {"electrons_per_atom": 8.9, "centre_eV": -3.52, "lower_mark_eV": -6.2, "upper_mark_eV": -0.7}}, "states_at_the_fermi_level_per_eV_per_atom": 1.4, "mean_states_per_eV_per_atom_in_ranges_from_the_fermi_level": {"−1.5 to 0 eV": 1.29, "−0.3 to 0 eV": 1.57, "0 to 0.3 eV": 1.33, "0 to 1.5 eV": 0.63}, "shares_at_the_fermi_level_percent": {"Pt 5d": 79, "Rh 4d": 17, "the rest": 4}, "states_at_the_fermi_level_per_eV_per_atom_of_its_element": {"Rh 4d": 1.93, "Pt 5d": 1.25}}, "ground_state": {"method": "r²SCAN", "program": "our DFT code", "energy_above_hull_meV_per_atom": 9, "magnetic_order": "ferromagnetic"}, "notes_on_the_results": {"notes": ["Within 1.5 eV of the Fermi level the density of states, per eV and atom and averaged over about 0.1 eV, is highest (1.66) at −0.25 eV. Within 1.5 eV of the Fermi level it is lowest (0.26) at +1.35 eV.", "The remaining notes are on the crystal's structure and ground state.", "DFT often gives a metal weak moments that the real one lacks, so this one's may not be real.", "The ground state leaves out spin–orbit coupling, which is strong on Rh, and can change or remove the moments, and with them the order and any gap."]}, "run_times": {"this_property": ["Our DFT code, r²SCAN single point with density of states, 2 runs (8 atoms, 15×15×15 k-mesh for the density of states, spin-polarised): 21 s (8×8×8 k-mesh) and 31 s (12×12×12 k-mesh) on 16 vCPUs (AMD EPYC)."]}}